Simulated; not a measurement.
{"formula": "Ni3Pt4Ga", "space_group": "I4/mmm", "property": "magnetic ground state among collinear orders", "method": {"name": "r²SCAN", "program": "dft", "known_error": "On metals of V to Ni other than oxides and halides in our tests, it told rightly whether a magnet has a net moment or is an antiferromagnet in 82 of 96, made strong magnets' net moments 14% too large on average, and gave moments to 13 of 22 that have no magnetic order. Its competing phases and elements may have used any of our builds. Put on one zero, their energies agreed within 0.13 meV per atom in nine of ten, but about one magnetic run in fifty ended in another state."}, "notes": ["The moments are spins alone, and a site's is that within a sphere whose radius is about 0.4 of its atom's shortest bond.", "A label such as Ni1 counts that element's sites, in the structure's order.", "The values with spin–orbit coupling rest on a further run, with no atom moved and the spins started along c. All the others leave it out.", "Moments that are too large can reverse the polarisation's sign, as they do in iron.", "In our tests r²SCAN made most magnetic metals' net moments too large, a few by over half. A weak moment can be several times too large, and even a large one may not be real."], "caution": "Some of these results are doubtful; see the notes after them.", "structure": {"cell": {"a": 3.882, "c": 14.263}, "sites": [["Ni", "2a", 0, 0, 0], ["Ni", "4e", 0, 0, 0.2491], ["Pt", "8g", 0, 0.5, 0.1264], ["Ga", "2b", 0, 0, 0.5]], "relaxed_in": "r²SCAN", "starting_structure": "a calculated one from the Alexandria database"}, "values": {"magnetic_order": "ferromagnetic", "kind_of_order_is_decided_in_this_method": true, "net_moment_μB_per_formula_unit": 3.4, "magnetisation_T": 0.37, "site_moments_μB": {"Ni1": 0.73, "Ni2": 0.97, "Pt": 0.25}, "spin_polarisation_at_fermi_level_percent": -57, "with_spin_orbit": {"sizes_of_spin_moments_μB": {"Ni": {"from": 0.7, "to": 0.94}, "Pt": 0.23}, "net_spin_moment_μB_per_formula_unit": 3.27}, "without_it_on_the_same_k_points": {"sizes_of_spin_moments_μB": {"Ni": {"from": 0.72, "to": 0.96}, "Pt": 0.24}, "net_spin_moment_μB_per_formula_unit": 3.36}, "list_of_orders": [{"order": "parallel spins", "energy_meV_per_magnetic_atom": 0}, {"order": "spins opposed in none of the Ni2–Ni2 pairs at 2.75 Å and half of the Ni1–Ni2 pairs at 3.55 Å", "energy_meV_per_magnetic_atom": 6.6}, {"order": "spins opposed in all of the Ni2–Ni2 pairs at 2.75 Å and half of the Ni1–Ni2 pairs at 3.55 Å", "energy_meV_per_magnetic_atom": 24}]}, "ground_state": {"method": "r²SCAN", "program": "dft", "energy_above_hull_meV_per_atom": 5}, "notes_on_the_results": {"notes": ["By their coarse meshes of k-points, the list's energies can be several meV off.", "The polarisation is averaged over about 0.1 eV, and is negative since it favours the minority spin.", "This is the lowest state found from 11 collinear starts. The list's distances and energies, per Ni, are from rougher runs with fewer k-points, on the structure relaxed from parallel spins. With the full k-points, and relaxed only where that promised a gain, the best other state lies 8.9 meV per Ni higher. The list leaves out further states, from +28 up."]}}